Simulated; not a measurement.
{"formula": "ScHfCu2Ge2", "space_group": "P3m1", "property": "Bader charges", "method": {"name": "r²SCAN, with Bader's analysis of the density", "program": "our DFT code", "known_error": "In our tests on over 100 crystals, our DFT code's and VASP's mean charges of an element differed by 0.01 e in the median, and by about 0.3 e at most, in perchlorates, where our DFT code's match a calculation with all the electrons."}, "notes": ["Sites are numbered by element in the order of the structure's list, and are given only where an element's atoms differ by 0.05 e or more.", "A Bader charge is not an oxidation state: in a salt it's usually smaller, and in an alloy it also counts how the atoms share the space.", "Our own script averages the atoms' charges, and gives any maximum of the density on a bond between two like atoms of a non-metal or metalloid to those atoms.", "Electrons between the atoms, as in an electride, count as an atom's unless the density has a maximum there.", "The values leave out spin–orbit coupling."], "structure": {"cell": {"a": 4.155, "c": 6.443}, "sites": [["Sc", "1a", 0, 0, 0], ["Hf", "1a", 0, 0, 0.4994], ["Cu", "1b", "1/3", "2/3", 0.3091], ["Cu", "1c", "2/3", "1/3", 0.7973], ["Ge", "1b", "1/3", "2/3", 0.7318], ["Ge", "1c", "2/3", "1/3", 0.2301]], "relaxed_in": "r²SCAN", "starting_structure": "a calculated one from the Open Quantum Materials Database"}, "values": {"mean_charges_e": {"Sc": 1.52, "Hf": 1.5, "Cu": -0.49, "Ge": -1.02}, "charges_of_unlike_sites_e": {"Cu1": -0.52, "Cu2": -0.45}, "mean_basin_volumes_Å3": {"Sc": 11.0, "Hf": 14.6, "Cu": 14.8, "Ge": 20.6}}, "ground_state": {"method": "r²SCAN", "program": "our DFT code", "energy_above_hull_meV_per_atom": 50, "magnetic_order": "none"}, "run_times": {"this_property": ["Our DFT code, r²SCAN single point with Bader charges (6 atoms, 1,125 k-points): 33 s on 4 vCPUs (AMD EPYC)."]}}